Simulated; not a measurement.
{"formula": "Cu2SiSe3", "space_group": "Cmc2_1", "property": "band gap under pressure", "method": {"name": "r²SCAN, from cells of slightly less and more volume with the shape and atoms relaxed, at 0 K", "program": "our DFT code", "known_error": "In our tests of r²SCAN on nine mostly stiff crystals without moments, the gap's dE/d ln V was on average 1.0 eV from the measured one and its dE/dP 7 meV per GPa, though a soft crystal's error per GPa can be many times that."}, "notes": ["The remaining notes are on the crystal's structure and ground state.", "r²SCAN puts Cu's and Ag's filled d levels too high, so such a compound's gap is typically 0.6 to 1.1 eV too narrow, and can close."], "values": {"gap_slope_with_pressure_meV_per_GPa": 64.4, "gap_slope_with_log_volume_eV": -4.62, "least_direct_gap_slope_with_log_volume_eV": -4.67, "hydrostatic_bulk_modulus_GPa": 71.7}, "structure": {"cell": {"a": 11.557, "b": 6.717, "c": 6.399}, "sites": [["Cu", "8b", 0.1627, 0.1639, 0], ["Si", "4a", 0, 0.3303, 0.4717], ["Se", "4a", 0, 0.3391, 0.8485], ["Se", "8b", 0.1639, 0.1739, 0.3731]], "relaxed_in": "r²SCAN", "starting_structure": "a calculated one from the Open Quantum Materials Database"}, "ground_state": {"method": "r²SCAN", "program": "our DFT code", "energy_above_hull_meV_per_atom": 24, "band_gap_eV": 0.91, "magnetic_order": "none"}, "repeats": [{"of": "a calculation under pressure", "report": ["This is VASP's calculation of the response to pressure, in r²SCAN, after the crystal was relaxed again.", "Under pressure: with 2% less and more volume (steps of 0.02 in ln V), and the shape and atoms relaxed, the pressure changes by +1.52 and −1.37 GPa, which is a bulk modulus of 72.2 GPa.", "The r²SCAN gap changes by +94 meV when squeezed and by −91 meV when stretched, so dE/d ln V is −4.63 eV and dE/dP is 64.1 meV per GPa.", "The least direct gap changes by +96 meV when squeezed and by −92 meV when stretched, so its dE/d ln V is −4.70 eV and its dE/dP is 65.0 meV per GPa.", "To allow for noise, this repeat takes a kink 1.5 times as large as a first run would. It may leave a strained cell's shape less fully relaxed, and doesn't refine its search for the band edges."], "run_times": {"this_calculation": ["The learned potential PET-OMat, finite-difference Hessian to precondition DFT's relaxation, 4 runs (12 atoms): 8 to 10 s each on 4 vCPUs (Intel Xeon), summing to 35 s."]}}], "notes_on_the_results": {"notes": ["With 2% less and more volume (steps of 0.02 in ln V), and the shape and atoms relaxed, the pressure changes by +1.50 and −1.36 GPa, which is a bulk modulus of 71.7 GPa. Each 1% of volume changes a by 0.34%, b by 0.35% and c by 0.31%.", "The r²SCAN gap changes by +94 meV when squeezed and by −91 meV when stretched, so dE/d ln V is −4.62 eV and dE/dP is 64.4 meV per GPa.", "The least direct gap changes by +96 meV when squeezed and by −91 meV when stretched, so its dE/d ln V is −4.67 eV and its dE/dP is 65.2 meV per GPa."]}, "run_times": {"this_property": ["Our DFT code, r²SCAN relaxation in a fixed cell, 6 runs (12 atoms, 144 k-points): from 16 s (1 step) to 37 s (5 steps) on 16 vCPUs (AMD EPYC), summing to 2.4 min.", "Our DFT code, r²SCAN single point with band energies, 3 runs (12 atoms, bands at 41 k-points): from 24 s (36 k-points) to 36 s (96 k-points) on 4 vCPUs (AMD EPYC), summing to 93 s.", "Together these used 45 vCPU-minutes."]}}